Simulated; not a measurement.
{"formula": "K2CuVS4", "space_group": "Fddd", "property": "lattice thermal conductivity", "of": {"temperature_K": 600}, "method": {"name": "the phonons' Boltzmann equation with three-phonon, four-phonon and isotope scattering, and wave-like tunnelling between branches, on forces from r²SCAN+rVV10", "program": "The DFT code, phono3py 4.13 and FourPhonon 1.3, with our own scripts for the force constants", "known_error": "In our tests near 300 K, some in PBEsol, crystals that were too anharmonic for this method or had imaginary modes came out at 0.3 to 4 times the measured value."}, "notes": ["The crystal is taken as perfectly ordered, and any mixing of its elements on one kind of site, as in a solid solution, would usually lower the conductivity, and greatly if their masses differ widely.", "Wavevectors q are in the reciprocal axes of the conventional cell.", "The remaining notes are on the crystal's structure and ground state.", "r²SCAN+rVV10 puts Cu's and Ag's filled d levels too high, so such a compound's gap is typically 0.6 to 1.1 eV too narrow, and can close."], "caution": "Some of these results are doubtful; see the notes after them.", "structure": {"origin_choice": 2, "cell": {"a": 5.378, "b": 12.738, "c": 22.366}, "sites": [["K", "16g", 0.125, 0.125, 0.4454], ["Cu", "8a", 0.125, 0.125, 0.125], ["V", "8b", 0.125, 0.125, 0.625], ["S", "32h", 0.1068, 0.2762, 0.9306]], "relaxed_in": "r²SCAN+rVV10", "starting_structure": "a calculated one from the Materials Project"}, "values": {"conductivity_W_per_m_K": null}, "ground_state": {"method": "r²SCAN+rVV10", "program": "dft", "energy_above_hull_meV_per_atom": 0, "magnetic_order": "none"}, "notes_on_the_results": {"notes": ["The conductivity isn't settled, since at 600 K the calculated widths of its phonons are on average 8.8% of their frequencies, and we trust this perturbation theory only up to 8%. Without four-phonon scattering, whose calculated rates are unsure once they are so high, the mean width would be 4.7%. The fitted force constants give no imaginary phonon.", "The solution itself came to 0.67 W/(m K), as a mean over directions. That and the figures below may be far off, and count as no values. In our tests, crystals that were too anharmonic mostly came out at 0.4 to 0.9 times their measured conductivities, but CuI at 4 times. The force constants were fitted to the forces in 86 randomly displaced supercells, with Born charges found by perturbation theory with r²SCAN.", "By direction, the solution came to 1.10 W/(m K) along a, 0.48 along b and 0.42 along c.", "The heat capacity is 1.68 MJ/(m³ K). In displacements as large as classical thermal motion's, the cubic forces are 28% of the harmonic ones. The strongest bonds set that figure, which says little of a loosely held atom. Over all the modes, most of which carry little heat, the phonons' widths are on average 8.8% of their frequencies, and would be 4.7% without four-phonon scattering. Four-phonon collisions make 26% of the scattering of those that carry the heat.", "Half of the heat is carried by phonons below 46 cm⁻¹, and nine tenths below 156, in a spectrum that reaches 502 and whose widest gap runs from 311 to 413. Half is carried by free paths of over 4.0 nm, in modes that hold 1.3% of the heat capacity. Half is carried by phonons that are faster than 2.1 km/s, and half by those that live longer than 2.0 ps. These medians follow whichever modes still carry the heat, so more scattering can raise them. Those figures are of the mean over directions. In the worst one, half of the heat is carried by modes that hold 0.11% of the heat capacity, and the carriers' velocities have a median component that way of 1.4 km/s, and their lifetimes a median of 4.9 ps. In the best, those are 1.9%, 2.1 km/s and 1.0 ps.", "By frequency, in steps of 20 cm⁻¹ from zero, the shares of the heat are 16, 26, 24, 7, 8, 3, 3, 6, 2 and 3%, with 3% above 200. By branch, counted from the lowest at each wavevector, the first 6 carry 19, 16, 18, 8, 6 and 2%, and the other 42 together 31%.", "These are the 8 modes with the largest shares of the heat on this mesh of 540 wavevectors, each with its number of equivalent wavevectors, its frequency, speed and lifetime, and their joint share: branch 3 at q = (0, 1/5, 0), ×2, 19 cm⁻¹, 3.5 km/s, 21 ps, 3.7%; branch 3 at q = (1/9, 0, 0), ×2, 40 cm⁻¹, 5.5 km/s, 3.9 ps, 2.4%; branch 3 at q = (1/9, 1/5, 0), ×4, 43 cm⁻¹, 5.2 km/s, 2.5 ps, 2.0%; branch 4 at q = (1/9, 1/5, 1/3), ×8, 46 cm⁻¹, 4.1 km/s, 2.4 ps, 2.0%; branch 3 at q = (0, 1/5, 1/3), ×4, 24 cm⁻¹, 3.1 km/s, 8.5 ps, 2.0%; branch 3 at q = (0, 0, 1/3), ×2, 19 cm⁻¹, 3.7 km/s, 10 ps, 1.8%; branch 1 at q = (0, 1/5, 1/3), ×4, 15 cm⁻¹, 2.1 km/s, 16 ps, 1.8%; branch 2 at q = (1/9, 0, 1/3), ×4, 21 cm⁻¹, 2.7 km/s, 7.2 ps, 1.6%. The modes nearest Γ also stand for the longer waves that the mesh misses, so their shares, and those of the lowest frequencies, depend on the mesh. The four-phonon rates are sampled at random, so the lifetime and share of a mode that is scattered mostly that way can be far off.", "It would be 33% higher without four-phonon scattering, the same with one isotope of each element, and 1% higher by relaxation times. Tunnelling between modes gives 32% of it, or 0.21 W/(m K), which is left out of the shares of the heat above. Our own correction for the longest sound waves, which phono3py's mesh samples poorly, gives 8% of the conductivity. In grains of 100 nm, whose walls scatter every phonon, it is 0.62 W/(m K), or 93% as much. That includes 0.21 W/(m K) of tunnelling, which was calculated again with the walls' scattering added to the modes' widths. Of the heat in those grains, tunnelling aside, half is carried below 48 cm⁻¹ and nine tenths below 157, and the lowest three branches carry 48%. With tunnelling, the conductivity within such a grain is 1.06 W/(m K) along a, 0.42 along b and 0.38 along c. Tunnelling isn't calculated again for the mean values without four-phonon scattering and with one isotope of each element, but is held at 0.21 W/(m K).", "By the fitted force constants, the lowest optical mode at Γ is 37 cm⁻¹, moving the atoms mostly along a, with 39% of its kinetic energy on S, 29% on K, 19% on Cu and 14% on V; and the lowest mode of the waves that double the cell, at the zone-boundary point q = (0, 0, 1), is 20 cm⁻¹, with 41% of its kinetic energy on S, 22% on K, 21% on Cu and 16% on V. Under 40 cm⁻¹ the fit can be off by tens of cm⁻¹, and can hide a weak instability. A mode can be low because its atoms are heavy, so these shares needn't show which atom is held most loosely.", "At 600 K its phonons are strongly damped. Heat then also shifts their frequencies, which is left out, and can change the value by a third or more.", "A separate calculation of its harmonic spectrum, by frozen waves, found no imaginary mode at its own wavevectors."]}, "run_times": {"this_property": ["Drawing of randomly displaced supercells: 2 s on 4 vCPUs (AMD EPYC).", "r²SCAN+rVV10 single point, 90 runs: from 11 s (48 atoms, 6 k-points) to 64 s (80 atoms, 2×2×2 k-mesh) on 16 vCPUs, summing to 34 min.", "r²SCAN DFPT permittivity and Born charges with their ground state (16 atoms, 48 k-points, further k-points of its own for the field's response): 14 s on 16 vCPUs (AMD EPYC).", "phono3py and FourPhonon, phonon Boltzmann transport with three-phonon scattering and randomly sampled four-phonon processes, after a fit of force constants to given forces (16 atoms, 540 three-phonon q-points): 4.3 min on 16 vCPUs (Intel Xeon).", "Together these used 10 vCPU-hours."]}}